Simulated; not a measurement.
{"formula": "CsTlCrO4", "space_group": "P2_1/m", "property": "relaxed structure and formation energy", "method": {"name": "r²SCAN", "program": "our DFT code", "known_error": "On oxides and halides in our tests, it missed measured formation enthalpies by 0.07 eV per atom and volumes by 1% on average. Its competing phases and elements may have used any of our builds. Put on one zero, their energies agreed within 0.13 meV per atom in nine of ten, but about one magnetic run in fifty ended in another state."}, "notes": ["A learned potential took the relaxation's first steps, and DFT finished it. No distortion of lower symmetry was looked for, except any that an order of spins or orbitals brings, so the crystal may be unstable against one.", "The values with spin–orbit coupling rest on a further run, with no atom moved. All the others leave it out. In our tests on six compounds, our DFT code and VASP differed by 0.01 eV per atom on average in the coupling's effect on the formation energy.", "The hull is built from a list of measured and predicted phases of these elements, in the same method. Most of those were relaxed by a learned potential and then loosely by DFT, which in a few left the potential's cell as it was.", "In our tests the cohesive energies of 22 transition metals missed by 0.4 eV per atom on average, and a compound carries its elements' errors in proportion.", "Without spin–orbit coupling, which lowers free atoms of Tl, Pb, Bi and Po, the cohesive energy is too high.", "A label such as O1 counts that element's sites, in the structure's order.", "Our list of phases has no other structure of this formula, so none was compared.", "In a chromate or an alkali metal's vanadate, the gap in r²SCAN can be too wide, as four were by 15 to 23% in our tests."], "structure": {"cell": {"a": 5.653, "b": 6.034, "c": 8.268, "beta": 102.67}, "sites": [["Cs", "2e", 0.1849, 0.25, 0.1164], ["Tl", "2e", 0.7998, 0.25, 0.4734], ["Cr", "2e", 0.4179, 0.25, 0.7275], ["O", "2e", 0.3522, 0.25, 0.5209], ["O", "2e", 0.7144, 0.25, 0.7893], ["O", "4f", 0.3053, 0.026, 0.7942]], "relaxed_in": "r²SCAN", "before_relaxation": {"source": "a calculated one from the Alexandria database", "space_group": "P2_1/m", "cell": {"a": 5.825, "b": 6.204, "c": 8.429, "beta": 103.38}, "sites": [["Cs", "2e", 0.2054, 0.25, 0.1094], ["Tl", "2e", 0.7984, 0.25, 0.472], ["Cr", "2e", 0.4221, 0.25, 0.7211], ["O", "2e", 0.3546, 0.25, 0.515], ["O", "2e", 0.7153, 0.25, 0.7856], ["O", "4f", 0.3117, 0.0288, 0.788]]}}, "values": {"formation_energy_eV_per_atom": -1.85, "energy_above_hull_meV_per_atom": 6, "cohesive_energy_eV_per_atom": 4.37, "band_gap_eV": 2.71, "gap_is_direct": true, "least_direct_gap_eV": 2.71, "density_g_per_cm3": 5.47, "volume_Å3_per_atom": 19.65, "magnetic_order": "none", "formation_energy_with_spin_orbit_eV_per_atom": -1.824, "band_gap_with_spin_orbit_eV": 2.66, "least_direct_gap_with_spin_orbit_eV": 2.66, "dimensions_of_bonding": 3, "is_polar": false, "nearest_neighbours_Å": {"Cr–O": 1.64, "Tl–O": 2.64, "Cs–O": 3.14}, "neighbours": {"Cs": "10 O at 3.14 to 3.45 Å", "Tl": "7 O at 2.64 to 3.14 Å [2 more O at 3.70 Å]", "Cr": "4 O (3 at 1.64 and 1 at 1.67 Å) [CrO₄ tetrahedron]", "O1": "1 Cr at 1.67 Å, 4 Tl (1 at 2.64, 1 at 3.06 and 2 at 3.14 Å) and 1 Cs at 3.27 Å", "O2": "1 Cr at 1.64 Å, 1 Tl at 2.76 Å (Cr–O–Tl 95°) and 3 Cs (2 at 3.14 and 1 at 3.35 Å)", "O3": "1 Cr at 1.64 Å, 1 Tl at 2.73 Å (Cr–O–Tl 105°) and 3 Cs (1 at 3.19, 1 at 3.27 and 1 at 3.45 Å)"}, "shortest_distances_of_other_pairs_Å": {"Tl–Cr": 3.33, "Cs–Cr": 3.73, "Tl–Tl": 3.74, "Cs–Cs": 3.93}, "lowest_mixture_of_other_formulas": [{"formula": "Cs2CrO4", "space_group": "Pnma", "share_of_atoms": 0.5, "formation_energy_eV_per_atom": -2.168, "structure_is_from": "the Materials Project"}, {"formula": "Tl2CrO4", "space_group": "C2/m", "share_of_atoms": 0.5, "formation_energy_eV_per_atom": -1.543, "structure_is_from": "the Materials Project"}], "energy_above_that_mixture_meV_per_atom": 6}, "notes_on_the_results": {"notes": ["Through its 7 O, Tl shares edges with 4 Tl and 3 Cr, and corners with 4 Tl and 1 Cr. Through its 4 O, Cr shares edges with 3 Tl, and a corner with 1 Tl. That count leaves out Cs.", "The formation energy is relative to bcc Cs, hcp Tl, antiferromagnetic bcc Cr and O₂ molecules.", "No moments survive from a start with parallel spins.", "The band gap is direct, at the zone-boundary point k = (0.5, 0, −0.5). Here k is in the reciprocal axes of the conventional cell."]}, "run_times": {"relaxation_and_ground_state": ["The learned potential PET-OMat, first guess at the structure, which DFT may not use (14 atoms): 8 s on 4 vCPUs (AMD EPYC).", "Our DFT code, r²SCAN single point, 2 runs (14 atoms): 9 s (24 k-points) and 13 s (36 k-points, spin-polarised) on 4 vCPUs (Intel Xeon).", "Our DFT code, r²SCAN single point (14 atoms, 150 k-points): 8 s on 16 vCPUs (Intel Xeon).", "Our DFT code, r²SCAN relaxation (14 atoms, 36 k-points, 8 steps): 10 s on 16 vCPUs (Intel Xeon).", "Our DFT code, r²SCAN single point with band energies (14 atoms, 36 k-points, bands at 100 k-points): 10 s on 16 vCPUs (Intel Xeon).", "Our DFT code, r²SCAN single point with band energies (14 atoms, 36 k-points, bands at 13 k-points): 13 s on 4 vCPUs (Intel Xeon).", "Our DFT code, r²SCAN+SOC single point with band energies (14 atoms, 24 k-points, bands at 14 k-points): 21 s on 16 vCPUs (Intel Xeon).", "Together these used 16 vCPU-minutes."]}}